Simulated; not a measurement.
{"formula": "Rb3NaTl2Cl6", "space_group": "C2/m", "property": "electric field gradients and quadrupole couplings", "method": {"name": "r²SCAN+rVV10", "program": "dft", "known_error": "In our tests on 74 crystals, 83 quadrupole couplings of various elements lay typically 10% from the measured ones, and within 25% four times in five, though small ones can be far off."}, "notes": ["The gradients are for atoms at rest. Vzz is the tensor's principal value of largest size. A coupling is the size of eQVzz/h, for the isotope's tabulated quadrupole moment Q (Stone, IAEA, INDC(NDS)-0833, 2021). A site's number counts its element's sites in the structure's order.", "Spin–orbit coupling is left out, which can move the gradients at and beside Tl. In our tests it moved some heavy elements' by next to nothing, and Bi's in Bi₂Se₃ by over half.", "We haven't compared a gradient at Tl with measurement, so the known error doesn't cover it.", "The remaining notes are on the crystal's structure and ground state.", "Without spin–orbit coupling, the gap in r²SCAN+rVV10 of a halide of Tl or Pb is typically about 10% too narrow.", "With spin–orbit coupling a gap in r²SCAN+rVV10 is usually too narrow, so it needn't be nearer the real one than the gap without."], "caution": "Some of these results are doubtful; see the notes after them.", "structure": {"cell": {"a": 7.825, "b": 13.485, "c": 7.663, "beta": 109.89}, "sites": [["Rb", "2a", 0, 0, 0], ["Rb", "4g", 0, 0.3255, 0], ["Na", "2d", 0, 0.5, 0.5], ["Tl", "4h", 0, 0.164, 0.5], ["Cl", "4i", 0.27, 0, 0.7368], ["Cl", "8j", 0.2303, 0.3451, 0.7289]], "relaxed_in": "r²SCAN+rVV10", "starting_structure": "a calculated one from the Alexandria database"}, "values": {"sites": {"Rb1": {"Vzz_1e21_V_per_m2": -3.61, "asymmetry": 0.45, "isotope": "87Rb", "quadrupole_coupling_size_MHz": 11.7, "highest_NQR_line_MHz": 6.03}, "Rb2": {"Vzz_1e21_V_per_m2": -1.92, "asymmetry": 0.46, "isotope": "87Rb", "quadrupole_coupling_size_MHz": 6.21, "highest_NQR_line_MHz": 3.21}, "Na": {"Vzz_1e21_V_per_m2": 0.093, "asymmetry": 0.85, "isotope": "23Na", "quadrupole_coupling_size_MHz": 0.233, "highest_NQR_line_MHz": 0.13}, "Tl": {"Vzz_1e21_V_per_m2": 3.67, "asymmetry": 0.13}, "Cl1": {"Vzz_1e21_V_per_m2": -0.47, "asymmetry": 0.52, "Vzz_axis": "at 56° to its shortest bond (to Na)", "isotope": "35Cl", "quadrupole_coupling_size_MHz": 0.937, "highest_NQR_line_MHz": 0.489}, "Cl2": {"Vzz_1e21_V_per_m2": -0.31, "asymmetry": 0.6, "Vzz_axis": "at 72° to its shortest bond (to Na)", "isotope": "35Cl", "quadrupole_coupling_size_MHz": 0.611, "highest_NQR_line_MHz": 0.323}}}, "ground_state": {"method": "r²SCAN+rVV10", "program": "dft", "energy_above_hull_meV_per_atom": 37, "magnetic_order": "none"}, "notes_on_the_results": {"notes": ["By Löwdin's projections, Cl1's p orbital along the axis of Vzz holds 1.90 electrons, and the two across it 1.89 each on average; Cl2's p orbital along the axis of Vzz holds 1.89 electrons, and the two across it 1.89 each on average. These counts move charge from anions to cations, so they compare only between sites with like neighbours, and to about 0.03 electron. In our tests an imbalance of under 0.2 electron followed the gradient poorly.", "Where the asymmetry is near 1, Vzz's sign and axis say little."]}, "run_times": {"this_property": ["r²SCAN+rVV10 single point with electric field gradients (12 atoms, 5×5×5 k-mesh): 9 s on 16 vCPUs (Intel Xeon).", "r²SCAN+rVV10 single point (12 atoms, 5×5×5 k-mesh): 15 s on 16 vCPUs (Intel Xeon).", "Together these used 6.4 vCPU-minutes."]}}